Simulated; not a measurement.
{"formula": "CeAc2NiO6", "space_group": "C2/m", "property": "magnetic ordering temperature, exchange couplings and magnons", "method": {"name": "r²SCAN+U (U = 1 eV on Ce and 2.4 eV on Ni) fit to collinear orders' energies, with a classical Monte Carlo", "program": "The DFT code and UppASD 6.0.2", "known_error": "On oxides and fluorides with a U it was mostly too low, and came within a quarter of the measured ordering temperature for 7 of 9 in our first test but only 1 of 11 in a second, where it gave 0.1 to 2 times the measured one, and it was far too high for a ferromagnetic iodide."}, "notes": ["The couplings are from the energies of collinear orders, with the relaxed crystal held. 18 runs were made, in cells of up to 40 atoms. The k-meshes have 16 to 36 points.", "The magnons are from linear spin-wave theory without anisotropy.", "The Curie–Weiss temperature is much rougher than an ordering temperature, and can have the wrong sign where couplings compete.", "A coupling's neighbours are the number of such pairs that an atom of its first site has, on average.", "With the same couplings, quantum spins S would have mean-field and Curie–Weiss temperatures (S + 1)/S times as large as these classical ones.", "With a U the couplings and magnons may still be too strong. Classical spins order too low, which can hide that in the temperature.", "The values leave out spin–orbit coupling.", "The remaining notes are on the crystal's structure and ground state.", "In our tests on oxides of divalent Mn or Ni, the gap in r²SCAN with a U was mostly too narrow, by up to 1.8 eV.", "r²SCAN+U can choose the wrong magnetic order, or give one to a crystal that really has none."], "values": {"neel_temperature_K": 7.2, "mean_field_temperature_K": 8.6, "curie_weiss_temperature_K": 4.0, "model_keeps_the_order": true, "magnon_bandwidth_meV": 3.8, "fastest_magnon_speed_km_per_s": 0.85, "slowest_magnon_speed_km_per_s": 0.68, "mean_spins_with_what_they_induce_μB": {"Ni": 2.0}, "chief_couplings": [{"pair": "Ni–Ni", "distance_Å": 5.83, "neighbours": 2, "spins": "parallel", "J_meV": 0.0}, {"pair": "Ni–Ni", "distance_Å": 5.87, "neighbours": 4, "spins": "opposed", "J_meV": -0.13}, {"pair": "Ni–Ni", "distance_Å": 5.99, "neighbours": 2, "spins": "parallel", "J_meV": 0.09}, {"pair": "Ni–Ni", "distance_Å": 6.03, "neighbours": 4, "spins": "opposed", "J_meV": -0.02}, {"pair": "Ni–Ni", "distance_Å": 8.36, "neighbours": 4, "spins": "parallel", "J_meV": 0.28}, {"pair": "Ni–Ni", "distance_Å": 8.46, "neighbours": 2, "spins": "parallel", "J_meV": 0.17}]}, "structure": {"cell": {"a": 10.181, "b": 5.833, "c": 5.994, "beta": 123.82}, "sites": [["Ce", "2a", 0, 0, 0], ["Ni", "2d", 0, 0.5, 0.5], ["Ac", "4i", 0.2435, 0, 0.7257], ["O", "4i", 0.2555, 0, 0.1539], ["O", "8j", 0.0594, 0.2544, 0.3204]], "relaxed_in": "r²SCAN+U (U = 1 eV on Ce and 2.4 eV on Ni)", "starting_structure": "a calculated one from the Alexandria database"}, "ground_state": {"method": "r²SCAN+U", "program": "dft", "energy_above_hull_meV_per_atom": 92, "magnetic_order": "antiferromagnetic"}, "notes_on_the_results": {"notes": ["They are fitted to E = −Σ J e·e over pairs of unit vectors, so a positive J favours parallel spins. There are 6 couplings, out to 8.5 Å, which take in those of longer bonds. The fit misses the energies by 0.00 meV per spin, where those energies span 2.1 meV per spin.", "All of one atom's couplings add up to: Ni +2.22 meV. In such a sum each counts as positive where it favours this order. In the model, parallel spins lie 0.59 meV per spin above this order, with the structure held.", "In the model this order is stable against every small turn, so no spiral, canting or other order lies lower."]}, "run_times": {"this_property": ["r²SCAN+U single point, 6 runs (20 atoms, spin-polarised): from 59 s (36 k-points) to 1.8 min (32 k-points) on 4 vCPUs (Intel Xeon), summing to 8.2 min.", "r²SCAN+U single point, 12 runs (spin-polarised): from 16 s (20 atoms, 36 k-points) to 1.7 min (40 atoms, 16 k-points) on 16 vCPUs (Intel Xeon), summing to 10 min.", "UppASD, classical Heisenberg Monte Carlo temperature scan with the model's ground state and spin waves (2 spins and 18 couplings per cell, supercells of some thousands of spins): 16 s on 16 vCPUs (AMD EPYC).", "Together these used 3.4 vCPU-hours."]}}